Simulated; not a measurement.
{"formula": "SrMgTe2", "space_group": "Pnma", "property": "Bader charges", "method": {"name": "r²SCAN+rVV10, with Bader's analysis of the density", "program": "our DFT code", "known_error": "In our tests on over 100 crystals, our DFT code's and VASP's mean charges of an element differed by 0.01 e in the median, and by about 0.3 e at most, in perchlorates, where our DFT code's match a calculation with all the electrons."}, "notes": ["Sites are numbered by element in the order of the structure's list, and are given only where an element's atoms differ by 0.05 e or more.", "A Bader charge is not an oxidation state: in a salt it's usually smaller, and in an alloy it also counts how the atoms share the space.", "Our own script averages the atoms' charges, and gives any maximum of the density on a bond between two like atoms of a non-metal or metalloid to those atoms.", "The values leave out spin–orbit coupling.", "The remaining notes are on the crystal's structure and ground state.", "The gap in r²SCAN+rVV10 is typically 20 to 30% too narrow, by our tests.", "With spin–orbit coupling a gap in r²SCAN+rVV10 is usually too narrow, so it needn't be nearer the real one than the gap without."], "values": {"mean_charges_e": {"Sr": 1.48, "Mg": 1.61, "Te": -1.55}, "charges_of_unlike_sites_e": {"Te1": -1.51, "Te2": -1.58}, "mean_basin_volumes_Å3": {"Sr": 20.7, "Mg": 7.8, "Te": 56.7}}, "structure": {"cell": {"a": 6.834, "b": 4.632, "c": 17.946}, "sites": [["Sr", "4c", 0.2477, 0.25, 0.0641], ["Mg", "4c", 0.3213, 0.25, 0.8317], ["Te", "4c", 0.2251, 0.25, 0.6843], ["Te", "4c", 0.2531, 0.25, 0.4258]], "relaxed_in": "r²SCAN+rVV10", "starting_structure": "a calculated one from the Alexandria database"}, "ground_state": {"method": "r²SCAN+rVV10", "program": "our DFT code", "energy_above_hull_meV_per_atom": 101, "magnetic_order": "none"}, "run_times": {"this_property": ["Our DFT code, r²SCAN+rVV10 single point with Bader charges (16 atoms, 80 k-points): 11 s on 16 vCPUs (AMD EPYC)."]}}